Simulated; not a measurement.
{"material": "amorphous SiO₂/largely crystalline HfO₂ with an oxide layer of Mg, at 10.9×10¹⁴ cations/cm²", "family": "thinner and thicker dipole layers between amorphous silica and largely crystalline hafnia", "design": {"dopant": "Mg", "codopant": null, "share": 50, "cations": 12}, "added_cations_1e14_per_cm2": {"Mg": 10.88}, "method": "Learned potentials made this structure. NEP89 quenched the two films, and PET-MAD relaxed them, and then, with every mass set to 25 u, melted the middle of the stack at 5000 K, held it at 3200 K for 4.5 ps, cooled it to 1400 K in 9 ps and then to 100 K, and relaxed it. r²SCAN at 500 eV (PAW, Γ point, dipole correction) then relaxed it for up to 12 steps, towards 0.12 eV/Å. Atoms tagged 0 stayed where the potentials put them, and those tagged 2 moved as one body. The undoped stacks' and crystalline oxides' values were calculated beforehand in the DFT code, with the same PAW files. A threshold shift is the vacuum step of a blank, which is the same stack with a layer of HfO₂, less this stack's. The blank's layer has as many cations as this one. What HSE06 adds to the blank is taken from a blank with eight. No cell was tested for whether bonds still join the silica to the hafnia.", "check_against_measurements": "At this dose the method failed its check. With La, Al and Y, mean shifts from the blank were 0.37 V off, where predicting no shift gives 0.29, though the three came out in the measured order. From the stack with no layer, which wasn't the check's zero, they were 0.20 V off. The measured values were interpolated or scaled from other doses, and the other elements and quantities are unchecked at this one. Measured with Mg alone, in other stacks: −0.2 V (Ritzenthaler et al., ICICDT 2015) and −0.5 V (Sato et al., VLSI Symposium 2008), both at unknown doses.", "limits": "There is no silicon channel, gate metal or fixed charge, and the layer was put at the interface by hand. The potentials have no explicit long-range electrostatics. PET-MAD's energies favour large dipoles more than r²SCAN's do, so it probably exaggerates differences between layers. The slab's free faces can set its gap. The melt's height is fixed by an assumed volume for each oxide, which the added thickness mostly repeats.", "note": "This is one small glass. Its step scatters from glass to glass by 0.6 to 1.2 V, depending on the layer, so only the mean of many is a prediction. A state's shares are as the DFT code divides it among the atoms, and another division would give other shares.", "zero_of_the_shifts": "The blank only adds HfO₂ to HfO₂, which should shift nothing, yet its vacuum step lies 0.41 ± 0.05 V from that of the stack with no layer, for an unknown cause. So the zero of these shifts is unsure by about that much, and those from the blank were mostly more negative than the measured ones.", "threshold_shift_of_all_cells_V": {"mean": -0.498, "standard_error": 0.091, "cells": 128, "mean_from_the_stack_with_no_layer": -0.088}, "r2SCAN": {"vacuum_step_hafnia_less_silica_eV": -1.46, "slab_gap_eV": 4.041, "highest_filled_state_shares": {"O": 0.95, "Si": 0.0, "Hf": 0.03, "Mg": 0.02}, "lowest_empty_state_shares": {"O": 0.45, "Si": 0.0, "Hf": 0.54, "Mg": 0.01}, "threshold_shift_V": 0.314, "largest_force_left_eV_per_angstrom": 0.115, "dopants": {"Mg": {"effective_coordination_number": 4.47, "oxygen_bond_angstrom": 2.046, "share_of_its_oxygens_on_Si": 0.46, "share_of_its_oxygens_on_Hf": 0.71}}, "Si_O_Si_bridges": 40, "oxygens_on_one_Si": 16, "O_O_bonds": 0}, "structure_from_the_learned_potentials": {"cell_angstrom": [10.5, 10.5, 28.0], "elements": "O Si Si O O Si Si O O Si O O Si O O O O O Si O O O O O O O O O Si O O Si O O O Si Si O O O Si O O O Si O O Si O O Si Si Si O Si O O O O Si O O Si Si Si O Si Si O O O O O O Hf O Hf Hf O O O O Hf Hf O Hf O O O O O O Hf Hf O O Hf Hf O O Hf O O Hf Hf O O O O Hf Hf O O Hf O O Hf O O O O O Hf O O Hf O Hf O Hf O O O O Hf O O O Hf O O O O Hf O O Mg Mg O O Mg Mg Mg Mg Mg Mg O Mg O O Mg Mg Mg O O O O O", "tags": "011101000001011010001111010101010000000011110111101000111001010111011001112211222121221112221211221122122221111211211122121212111222221211221121111111111111111111111111", "positions_angstrom": [[0.079, 10.281, 7.378], [7.555, 2.893, 11.663], [5.826, 6.095, 9.64], [0.896, 3.806, 9.554], [1.404, 2.57, 7.174], [6.707, 3.483, 8.796], [5.028, 10.358, 6.742], [2.867, 2.865, 5.064], [10.083, 4.404, 7.397], [9.795, 4.608, 5.786], [2.537, 8.238, 8.146], [6.676, 5.1, 8.697], [1.362, 2.436, 5.552], [5.968, 5.847, 11.215], [4.368, 0.76, 10.57], [9.0, 10.304, 5.219], [6.501, 7.532, 9.231], [5.268, 10.115, 8.321], [1.043, 3.939, 7.974], [8.203, 4.44, 5.435], [8.584, 9.173, 8.79], [3.442, 6.472, 13.04], [3.58, 3.178, 11.389], [0.464, 8.621, 9.976], [4.459, 1.349, 6.438], [0.652, 1.904, 11.885], [0.972, 0.906, 5.162], [4.256, 8.687, 10.614], [0.024, 10.211, 5.74], [8.493, 1.533, 11.958], [4.045, 9.175, 6.209], [5.976, 3.545, 17.248], [6.815, 3.069, 7.218], [0.403, 8.743, 5.219], [2.076, 5.134, 7.579], [9.358, 0.05, 8.43], [3.682, 5.298, 7.801], [0.218, 3.483, 5.025], [10.279, 6.094, 5.336], [7.656, 1.917, 5.099], [4.786, 2.297, 10.822], [9.822, 9.995, 11.8], [7.842, 4.104, 12.684], [9.697, 5.512, 10.881], [0.621, 7.326, 5.959], [4.222, 5.632, 9.353], [0.122, 7.614, 12.606], [5.022, 9.91, 9.963], [6.659, 9.819, 10.527], [2.228, 7.192, 5.748], [6.627, 7.654, 14.282], [4.264, 2.882, 5.91], [7.805, 0.562, 5.964], [8.265, 0.832, 7.509], [9.956, 1.068, 11.298], [7.769, 3.171, 10.03], [5.327, 2.865, 9.387], [6.435, 10.212, 5.96], [4.238, 3.925, 7.167], [10.101, 8.437, 11.341], [4.31, 6.599, 7.047], [1.437, 6.362, 9.716], [3.308, 7.849, 6.757], [0.675, 5.138, 10.505], [1.166, 7.67, 8.832], [9.832, 0.944, 9.678], [7.058, 3.302, 5.647], [7.523, 8.607, 9.838], [4.775, 2.426, 17.281], [5.545, 3.432, 5.03], [0.199, 7.421, 7.544], [4.928, 1.278, 14.794], [1.13, 7.331, 14.99], [9.266, 5.835, 15.647], [4.229, 3.738, 21.449], [0.347, 3.741, 22.923], [9.664, 7.726, 14.697], [2.419, 8.478, 16.007], [5.644, 5.493, 20.966], [3.114, 5.488, 21.161], [2.789, 0.237, 22.971], [0.981, 4.399, 14.109], [6.892, 1.987, 22.549], [9.59, 6.44, 17.609], [8.366, 5.489, 21.161], [6.893, 8.987, 22.549], [9.267, 1.198, 16.475], [0.992, 5.665, 17.636], [1.981, 1.738, 14.53], [8.038, 7.237, 22.973], [5.598, 3.741, 22.921], [5.642, 1.991, 20.964], [3.028, 5.602, 18.0], [1.644, 8.986, 22.551], [1.444, 2.596, 16.972], [2.351, 8.314, 18.296], [1.643, 5.487, 22.552], [4.23, 7.238, 21.45], [1.02, 9.827, 16.654], [6.054, 2.304, 11.853], [1.643, 1.987, 22.549], [0.347, 0.241, 22.922], [2.893, 3.901, 19.189], [9.48, 3.738, 21.449], [9.479, 7.24, 21.449], [0.347, 7.243, 22.925], [0.392, 1.992, 20.966], [8.838, 9.53, 14.299], [9.461, 0.104, 19.295], [3.536, 2.568, 15.561], [6.324, 6.118, 19.055], [3.116, 8.987, 21.161], [8.009, 5.544, 18.309], [1.952, 3.111, 12.962], [8.039, 0.237, 22.972], [1.666, 0.591, 19.054], [8.651, 1.722, 18.23], [4.252, 6.898, 19.326], [2.788, 7.235, 22.974], [3.115, 1.99, 21.16], [6.398, 8.014, 18.518], [8.365, 8.989, 21.161], [5.03, 9.904, 14.995], [2.789, 3.737, 22.975], [5.263, 4.916, 17.913], [9.479, 0.239, 21.448], [4.408, 0.074, 19.375], [4.428, 8.827, 18.522], [6.626, 3.813, 15.849], [4.228, 0.239, 21.448], [5.597, 0.242, 22.922], [0.394, 5.493, 20.967], [8.365, 1.989, 21.159], [5.596, 7.241, 22.924], [0.726, 9.459, 18.698], [0.394, 8.991, 20.965], [8.004, 7.01, 13.604], [6.97, 2.901, 18.399], [6.894, 5.487, 22.551], [5.644, 8.991, 20.966], [9.581, 7.727, 19.227], [9.937, 3.134, 19.0], [8.039, 3.737, 22.974], [1.412, 2.555, 18.992], [3.1, 4.518, 16.296], [7.198, 0.193, 18.016], [8.243, 9.937, 16.186], [7.968, 9.129, 19.064], [1.709, 4.901, 11.733], [3.646, 6.975, 16.508], [3.857, 5.188, 11.58], [8.03, 5.885, 11.784], [7.863, 9.979, 12.632], [4.063, 5.648, 14.825], [4.094, 8.209, 12.49], [1.487, 6.207, 13.269], [5.976, 8.797, 13.232], [5.675, 1.358, 18.753], [3.691, 3.727, 13.97], [9.297, 8.257, 16.681], [7.572, 4.955, 14.651], [1.035, 4.431, 16.028], [0.658, 1.117, 15.904], [8.476, 7.992, 11.055], [3.392, 9.083, 14.266], [4.12, 9.689, 16.738], [6.662, 8.709, 15.571], [5.902, 6.276, 14.617]]}, "structure_after_r2SCAN": {"cell_angstrom": [10.5, 10.5, 28.0], "elements": "O Si Si O O Si Si O O Si O O Si O O O O O Si O O O O O O O O O Si O O Si O O O Si Si O O O Si O O O Si O O Si O O Si Si Si O Si O O O O Si O O Si Si Si O Si Si O O O O O O Hf O Hf Hf O O O O Hf Hf O Hf O O O O O O Hf Hf O O Hf Hf O O Hf O O Hf Hf O O O O Hf Hf O O Hf O O Hf O O O O O Hf O O Hf O Hf O Hf O O O O Hf O O O Hf O O O O Hf O O Mg Mg O O Mg Mg Mg Mg Mg Mg O Mg O O Mg Mg Mg O O O O O", "tags": "011101000001011010001111010101010000000011110111101000111001010111011001112211222121221112221211221122122221111211211122121212111222221211221121111111111111111111111111", "positions_angstrom": [[0.079, 10.281, 7.378], [7.554, 2.861, 11.616], [5.822, 6.086, 9.618], [0.908, 3.78, 9.545], [1.404, 2.57, 7.174], [6.704, 3.456, 8.786], [5.028, 10.358, 6.742], [2.867, 2.865, 5.064], [10.083, 4.404, 7.397], [9.795, 4.608, 5.786], [2.537, 8.238, 8.146], [6.662, 5.071, 8.696], [1.362, 2.436, 5.552], [5.987, 5.836, 11.188], [4.393, 0.686, 10.601], [9.0, 10.304, 5.219], [6.507, 7.508, 9.173], [5.268, 10.115, 8.321], [1.043, 3.939, 7.974], [8.203, 4.44, 5.435], [8.588, 9.164, 8.753], [3.467, 6.39, 12.982], [3.551, 3.111, 11.258], [0.484, 8.635, 9.937], [4.459, 1.349, 6.438], [0.635, 1.851, 11.862], [0.972, 0.906, 5.162], [4.276, 8.608, 10.525], [0.024, 10.211, 5.74], [8.468, 1.494, 11.921], [4.045, 9.175, 6.209], [6.138, 3.414, 17.042], [6.815, 3.069, 7.218], [0.403, 8.743, 5.219], [2.076, 5.134, 7.579], [9.358, 0.05, 8.43], [3.682, 5.298, 7.801], [0.218, 3.483, 5.025], [10.279, 6.094, 5.336], [7.656, 1.917, 5.099], [4.791, 2.237, 10.766], [9.789, 9.957, 11.728], [7.886, 4.077, 12.603], [9.715, 5.474, 10.843], [0.621, 7.326, 5.959], [4.222, 5.615, 9.348], [0.169, 7.595, 12.529], [5.038, 9.861, 9.941], [6.676, 9.77, 10.503], [2.228, 7.192, 5.748], [6.679, 7.553, 14.139], [4.264, 2.882, 5.91], [7.805, 0.562, 5.964], [8.265, 0.832, 7.509], [9.931, 1.034, 11.274], [7.779, 3.133, 9.992], [5.335, 2.787, 9.335], [6.435, 10.212, 5.96], [4.238, 3.925, 7.167], [10.105, 8.409, 11.28], [4.31, 6.599, 7.047], [1.443, 6.356, 9.708], [3.308, 7.849, 6.757], [0.695, 5.117, 10.483], [1.174, 7.66, 8.82], [9.832, 0.958, 9.658], [7.058, 3.302, 5.647], [7.536, 8.568, 9.787], [4.945, 2.288, 17.076], [5.545, 3.432, 5.03], [0.199, 7.421, 7.544], [5.095, 1.168, 14.567], [1.162, 7.252, 14.897], [9.301, 5.82, 15.45], [4.416, 3.604, 21.206], [0.534, 3.607, 22.681], [9.704, 7.704, 14.566], [2.527, 8.36, 15.832], [5.832, 5.359, 20.724], [3.302, 5.354, 20.918], [2.976, 0.103, 22.729], [1.062, 4.276, 14.055], [7.08, 1.853, 22.307], [9.74, 6.328, 17.392], [8.553, 5.354, 20.919], [7.081, 8.853, 22.307], [9.429, 1.153, 16.288], [1.13, 5.522, 17.451], [2.144, 1.612, 14.352], [8.225, 7.102, 22.731], [5.785, 3.607, 22.679], [5.829, 1.857, 20.721], [3.173, 5.491, 17.821], [1.831, 8.852, 22.308], [1.658, 2.393, 16.81], [2.51, 8.162, 18.091], [1.831, 5.353, 22.309], [4.417, 7.104, 21.208], [1.145, 9.711, 16.475], [6.04, 2.324, 11.809], [1.83, 1.853, 22.307], [0.535, 0.107, 22.68], [3.087, 3.757, 18.991], [9.668, 3.604, 21.207], [9.667, 7.106, 21.207], [0.534, 7.108, 22.683], [0.58, 1.858, 20.723], [8.864, 9.501, 14.162], [9.641, -0.026, 19.06], [3.71, 2.447, 15.357], [6.501, 5.984, 18.814], [3.303, 8.853, 20.919], [8.185, 5.402, 18.083], [2.001, 3.025, 12.849], [8.226, 0.103, 22.73], [1.862, 0.413, 18.889], [8.83, 1.629, 18.046], [4.429, 6.765, 19.096], [2.975, 7.101, 22.731], [3.302, 1.856, 20.918], [6.567, 7.879, 18.28], [8.552, 8.855, 20.919], [5.094, 9.8, 14.786], [2.977, 3.603, 22.732], [5.432, 4.791, 17.683], [9.666, 0.105, 21.206], [4.595, -0.054, 19.14], [4.604, 8.695, 18.304], [6.762, 3.653, 15.63], [4.416, 0.105, 21.206], [5.784, 0.108, 22.68], [0.582, 5.358, 20.724], [8.553, 1.855, 20.917], [5.784, 7.107, 22.682], [0.89, 9.312, 18.508], [0.581, 8.857, 20.723], [8.063, 6.98, 13.454], [7.143, 2.793, 18.194], [7.081, 5.353, 22.308], [5.831, 8.857, 20.724], [9.768, 7.577, 19.027], [10.152, 3.005, 18.774], [8.227, 3.603, 22.731], [1.636, 2.376, 18.819], [3.25, 4.366, 16.15], [7.374, 0.082, 17.805], [8.301, 9.913, 16.02], [8.176, 8.975, 18.772], [1.733, 4.857, 11.696], [3.758, 6.839, 16.303], [3.896, 5.096, 11.561], [8.047, 5.854, 11.703], [7.828, 9.944, 12.528], [4.161, 5.532, 14.69], [4.088, 8.108, 12.38], [1.515, 6.118, 13.24], [5.989, 8.668, 13.084], [5.858, 1.229, 18.532], [3.797, 3.642, 13.788], [9.363, 8.214, 16.567], [7.673, 4.882, 14.508], [1.214, 4.199, 15.954], [0.802, 0.983, 15.707], [8.5, 7.933, 10.974], [3.417, 9.033, 14.09], [4.248, 9.572, 16.544], [6.716, 8.61, 15.414], [5.99, 6.163, 14.484]]}, "run_times": ["melt and quench of 2 cells with the learned potential PET-MAD, 64 runs (168 atoms): 2,048 to 5,435 s each on 4 vCPUs (AMD EPYC, Intel Xeon).", "r²SCAN relaxation, 128 runs (168 atoms): 111 to 1,016 s each on 16 vCPUs (AMD EPYC, Intel Xeon).", "HSE06 single point, 4 runs (168 atoms): 385 to 671 s each on 16 vCPUs (AMD EPYC, Intel Xeon)."]}